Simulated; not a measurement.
{"formula": "Fe(O2)F2", "space_group": "P-1", "property": "altermagnetism and spin splitting", "method": {"name": "r²SCAN+U+rVV10 (U = 2.5 eV on Fe)", "program": "dft", "known_error": "Its classing of a given order agreed with a second analysis for all 137 antiferromagnets in our tests, so it is as sure as the calculated order and structure."}, "notes": ["In the calculated order, spins are opposed in all of the Fe–Fe pairs at 3.21 Å and in none at 3.23 Å. The real crystal's pattern can be another.", "The remaining notes are on the crystal's structure and ground state.", "In our tests on oxides, the gap in r²SCAN with a U missed measured ones by 0.5 eV on average, and was about as often too wide as too narrow.", "r²SCAN+U+rVV10 can choose the wrong magnetic order, or give one to a crystal that really has none."], "caution": "The crystal's structure or ground state is in some doubt; see the notes after the results.", "values": {"is_altermagnet": false, "largest_spin_moment_within_a_sphere_μB": 3.47}, "structure": {"cell": {"a": 3.21, "b": 3.226, "c": 7.341, "alpha": 89.88, "beta": 86.01, "gamma": 62.84}, "sites": [["Fe", "1a", 0, 0, 0], ["O", "2i", 0.0782, 0.8831, 0.5652], ["F", "2i", 0.3512, 0.3171, 0.8753]], "relaxed_in": "r²SCAN+U+rVV10 (U = 2.5 eV on Fe)", "starting_structure": "a calculated one from the Alexandria database"}, "ground_state": {"method": "r²SCAN+U+rVV10", "program": "dft", "energy_above_hull_meV_per_atom": 198, "magnetic_order": "antiferromagnetic", "kind_of_order_is_decided_in_this_method": null}, "notes_on_the_results": {"notes": ["It isn't an altermagnet, since a translation takes one spin's atoms to the other's, which makes the two spins' bands the same at every k-point. None of the orders that were searched is one.", "The remaining notes are on the crystal's structure and ground state.", "The crystal's relaxation began in space group C2/m with 5 atoms in the primitive cell, and didn't keep that symmetry.", "The crystal holds O₂ or O₃ units that are hardly reduced. They gain from oxygen's fitted energy without having reacted, so it looks more stable than it is."]}}